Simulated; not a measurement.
{"formula": "HoRh3B", "space_group": "Pm-3m", "property": "magnetic ground state among collinear orders", "method": {"name": "r²SCAN", "program": "our DFT code", "known_error": "On metals with no moment on V to Ni or in an f shell in our tests, it told rightly whether a magnet has a net moment or is an antiferromagnet in 4 of 7, gave moments to 7 of 18 that have no magnetic order, and made weak magnets' moments several times too large. Its competing phases and elements may have used one too. Put on one zero, their energies agreed within 0.13 meV per atom in nine of ten, but about one magnetic run in fifty ended in another state."}, "notes": ["The moments are spins alone, and a site's is that within a sphere whose radius is about 0.4 of its atom's shortest bond.", "The polarisation is averaged over about 0.1 eV.", "Ho is calculated as trivalent, with its 4f electrons held in the core, so their moment and levels are left out. Its PAW file is pslibrary's, regenerated with an added f projector that was set by agreement with VASP."], "caution": "Some of these results are doubtful; see the notes after them.", "values": {"magnetic_order_without_4f_moments": "ferromagnetic", "kind_of_order_is_decided_in_this_method": false, "net_moment_without_4f_moments_μB_per_formula_unit": 0.5, "magnetisation_without_4f_moments_T": 0.08, "site_moments_without_4f_moments_μB": {"Rh": 0.17}, "spin_polarisation_at_fermi_level_percent_without_4f_moments": 4, "list_of_orders": [{"order": "parallel spins", "energy_meV_per_magnetic_atom": 0}, {"order": "no moments", "energy_meV_per_magnetic_atom": 1.6}]}, "structure": {"cell": {"a": 4.159}, "sites": [["Ho", "1a", 0, 0, 0], ["Rh", "3c", 0, 0.5, 0.5], ["B", "1b", 0.5, 0.5, 0.5]], "relaxed_in": "r²SCAN", "starting_structure": "a measured one from the Crystallography Open Database"}, "ground_state": {"method": "r²SCAN", "program": "our DFT code", "energy_above_hull_meV_per_atom": 0}, "notes_on_the_results": {"notes": ["By their coarse meshes of k-points, the list's energies can be several meV off.", "The magnetic order is undecided, since the lowest states are too close to rank with confidence. One of them has no moments, and the values are for another. DFT often gives a metal weak moments, outside its 4f shells, that the real one lacks, so this one's may not be real.", "This is the lowest state found from six collinear starts. The list's distances and energies, per Rh, are from rougher runs with fewer k-points, on the structure relaxed from parallel spins. With the full k-points, and relaxed only where that promised a gain, the best other state lies 1.9 meV per Rh higher."]}}